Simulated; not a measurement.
{"formula": "PbFeNpO6", "space_group": "P-31c", "property": "effective masses", "method": {"name": "r²SCAN+U without spin–orbit coupling or phonons, as the bare bands' conductivity masses, averaged over each edge's carriers at 300 K", "program": "The DFT code and BoltzTraP2 26.3.1", "known_error": "We have no test on magnets or on bands as narrow as its electrons', whose masses depend strongly on the functional and the U, and whose real carriers often hop as small polarons."}, "notes": ["A carrier's mass is the harmonic mean over directions.", "The distance to the next band is the least at one k-point, among the states within 0.1 eV of the edge.", "The masses are averaged over magnetic domains.", "The moments are held in their order, which a real crystal may have lost at 300 K. Another order, even of nearly the same energy, can halve or double a heavy mass.", "These masses can depend strongly on the U, and with the same U two codes differed by a quarter in one of our tests. Real carriers in such a crystal may hop as small polarons, which are left out.", "In reality an actinide's 5f bands are much changed by spin–orbit coupling and by correlation, which are left out, so the figures for any edge that is made of them are only a rough guide.", "The remaining notes are on the crystal's structure and ground state.", "In our tests on oxides, the gap in r²SCAN with a U missed measured ones by 0.5 eV on average, and was about as often too wide as too narrow.", "With spin–orbit coupling a gap in r²SCAN+U is usually too narrow, so it needn't be nearer the real one than the gap without.", "r²SCAN+U can choose the wrong magnetic order, or give one to a crystal that really has none."], "caution": "Some of these results are doubtful; see the notes after them.", "structure": {"cell": {"a": 5.391, "c": 10.597}, "sites": [["Pb", "2b", 0, 0, 0], ["Fe", "2c", "1/3", "2/3", 0.25], ["Np", "2d", "2/3", "1/3", 0.25], ["O", "12i", 0.0017, 0.3733, 0.6468]], "relaxed_in": "r²SCAN+U (U = 2.5 eV on Fe)", "starting_structure": "a calculated one from the Alexandria database"}, "values": {"electron_mass_mₑ": 46, "electron_masses_by_direction_mₑ": {"in the ab plane": 48, "along c": 43}, "electron_density_of_states_mass_mₑ": 18, "effective_density_of_conduction_states_at_300_K_per_cm3": 2e+21, "distance_to_the_next_conduction_band_of_its_spin_eV": 0.0, "hole_mass_mₑ": 2.4, "hole_masses_by_direction_mₑ": {"in the ab plane": 3.7, "along c": 1.5}, "hole_density_of_states_mass_mₑ": 3.8, "effective_density_of_valence_states_at_300_K_per_cm3": 1.9e+20, "distance_to_the_next_valence_band_of_its_spin_eV": 0.0}, "ground_state": {"method": "r²SCAN+U", "program": "dft", "energy_above_hull_meV_per_atom": 95, "magnetic_order": "antiferromagnetic"}, "notes_on_the_results": {"notes": ["The gap of these bands, 0.59 eV, is well under HSE06's, 2.00, but HSE06 can overstate the gaps of such compounds, so either may be the nearer.", "The real crystal may be a metal, without these band edges.", "The magnetic cell is twice as large as the crystal's primitive cell. That folds the bands, so the next band can be the same one, brought from another wavevector.", "The remaining notes are on the crystal's structure and ground state.", "The ground state's band edges weren't searched for again with spin–orbit coupling, so its gap with that may be too wide."]}, "run_times": {"this_property": ["r²SCAN+U single point with band energies, 9 runs (36 atoms, 96 k-points, spin-polarised): from 80 s (bands at 36 k-points) to 6.4 min (bands at 235 k-points) on 16 vCPUs, summing to 30 min.", "BoltzTraP2, band interpolation and Boltzmann transport (36 atoms, 16 bands, 612 irreducible k-points): 21 s on 4 vCPUs (AMD EPYC).", "Together these used 8.0 vCPU-hours."]}}